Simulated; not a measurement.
{"guest": "Br", "face": "Ru(10-15)", "about": "Br in place of Ru, from the face inwards. That bears on whether it gathers at the face of a growing film of Ru, or is buried in it. The face was cut from the crystal with a = 2.71, c = 4.28 Å. It has narrow (0001) terraces, between steps of both close-packed sorts.", "method": "Plane-wave PAW DFT in VASP 6.6.1, with its usual datasets at 450 eV. rev-vdW-DF2 made the structures, from the proposals of the learned potential PET-MAD. RPBE, BEEF-vdW and r²SCAN+rVV10 are single points on those, with all lengths scaled to each one's own lattice. The face is an ideal one, in a small cell with no other defect, and energies are electronic unless they say otherwise. The slab is Ru78, 9.6 Å thick with its lowest 21 atoms held, in a cell of 1.01 nm² by 23.3 Å. Its k-mesh is 2×3 shifted for structures and 3×4 shifted for energies, which are extrapolated from a Gaussian smearing of 0.2 eV, and have a dipole correction. The slab's runs have no spin, and each state was tested for a magnet from one start in rev-vdW-DF2. Against rev-vdW-DF2's, lengths are +0.9% in RPBE, +0.8% in BEEF-vdW, -0.3% in r²SCAN+rVV10. The guest is counted from HBr less ½ H2, in the gas, and the atom that it replaces from solid Ru.", "search": "One Ru atom was replaced in each of 4 of its planes. At each site, PET-MAD relaxed 32 starts up to 1.5 Å off the site, and DFT the lowest one or two that stayed within 2.4 Å of it and left the other atoms on theirs. Any structure in which whole planes of the film had slid was set aside, even if lower, since these values are for the unfaulted film. The guest may be lower between the atoms, on top of the face, or where a neighbour has filled the site, none of which is sought here, and nor is any barrier.", "known_errors": ["Our check against measurements, mostly quoted ones, had only lone atoms in pure metals, with no halogen and only two on a lattice site. It added the interstitials' zero-point energies. For the deepest H's energy against the enthalpy of solution in the bulk, in 14 cases (H), rev-vdW-DF2 was off by a mean 0.11 eV (24% of their mean size), and by 21% in the changes between them, which met our mark. The first figure is 42% in RPBE, 52% in BEEF-vdW and 23% in r²SCAN+rVV10. For the face's state against the deepest, beside the enthalpy of segregation, in 15 cases (C, S, Si and H), rev-vdW-DF2 was off by a mean 0.29 eV (23% of their mean size), and by 56% in the changes between them, which missed our mark. The first figure is 25% in RPBE, 25% in BEEF-vdW and 30% in r²SCAN+rVV10. Those on a lattice site were off by 0.70 eV (50%) and 0.75 eV (79%), against measurements that we had marked beforehand as weak.", "In random samples, the differences between a case's states and tops moved by a mean 0.01 eV (1% of their mean size) and at most 0.10 eV, in 174 cases, with two more k-points each way in rev-vdW-DF2. Lone atoms' formation energies then moved by a mean 0.01 eV (1% of their mean size) and at most 0.14 eV, in 171 cases. The Bader charges' grid wasn't tested.", "Our DFT code, a second code with its own datasets, differed on the energies between states and tops by a mean 0.02 eV (1% of their mean size) and at most 0.14 eV, in 122 cases, and in r²SCAN+rVV10 by a mean 0.02 eV (1% of their mean size) and at most 0.15 eV, in 122 cases. It didn't repeat the formation energies.", "On lattice sites, a larger slab moved those differences in rev-vdW-DF2 by a mean 0.11 eV (13% of their mean size) and at most 0.53 eV, in 18 cases, and the formation energies by a mean 0.09 eV (5% of their mean size) and at most 0.59 eV, in 20 cases.", "Between the atoms, a larger slab moved those differences in rev-vdW-DF2 by a mean 0.08 eV (4% of their mean size) and at most 0.37 eV, in 9 cases, and the formation energies by a mean 0.05 eV (4% of their mean size) and at most 0.20 eV, in 9 cases.", "With three times the starts, on the same potential, 1 of 119 states and 1 of 15 tops were new or over 0.05 eV lower."], "sites": [{"site_under_the_outermost_atoms_Å": 0.0, "the_guest_lies": "beside or over the vacancy, rather than in it", "formation_energy_eV": {"rev-vdW-DF2": -1.61, "RPBE": -1.14, "BEEF-vdW": -1.46, "r²SCAN+rVV10": -1.71, "range": "0.57 eV, 39% of their mean size", "signs": "agree"}, "energy_over_that_at_3.9_Å_eV": {"rev-vdW-DF2": -5.68, "RPBE": -5.81, "BEEF-vdW": -5.74, "r²SCAN+rVV10": -6.18, "range": "0.50 eV, 9% of their mean size", "signs": "agree"}, "in_rev-vdW-DF2": {"move_off_the_site_Å": 2.16, "height_over_the_clean_face's_outermost_atoms_Å": 1.54, "nearest_neighbours_Å": {"Ru": [2.51, 2.55]}, "bader_charge_e": -0.36, "largest_move_of_a_film_atom_Å": 0.1, "it_and_its_neighbours_Å": "Br 0.00 0.00 1.54; Ru -0.84 -1.79 0.00; Ru 1.16 -0.13 -0.73"}}, {"site_under_the_outermost_atoms_Å": 0.8, "outcome": "No minimum was found with the guest on that site. DFT's starts ended 4 with the guest over 2.4 Å from the site."}, {"site_under_the_outermost_atoms_Å": 2.3, "the_guest_lies": "in the site", "formation_energy_eV": {"rev-vdW-DF2": 3.93, "RPBE": 4.45, "BEEF-vdW": 4.09, "r²SCAN+rVV10": 4.22, "range": "0.52 eV, 12% of their mean size", "signs": "agree"}, "energy_over_that_at_3.9_Å_eV": {"rev-vdW-DF2": -0.14, "RPBE": -0.22, "BEEF-vdW": -0.19, "r²SCAN+rVV10": -0.26, "range": "0.12 eV, 59% of their mean size", "signs": "agree"}, "in_rev-vdW-DF2": {"move_off_the_site_Å": 0.69, "height_over_the_clean_face's_outermost_atoms_Å": -1.69, "nearest_neighbours_Å": {"Ru": [2.4, 2.4, 2.48, 2.49, 2.76, 2.84, 2.85]}, "bader_charge_e": -0.18, "largest_move_of_a_film_atom_Å": 0.34, "it_and_its_neighbours_Å": "Br 0.00 0.00 -1.69; Ru 0.72 -1.47 0.07; Ru 0.39 1.59 0.07; Ru -2.15 1.21 -1.41; Ru -1.84 -1.65 -1.40; Ru 2.61 0.27 -0.86; Ru 0.03 2.78 -2.26; Ru 0.63 -2.72 -2.26"}}, {"site_under_the_outermost_atoms_Å": 3.9, "the_guest_lies": "in the site", "formation_energy_eV": {"rev-vdW-DF2": 4.07, "RPBE": 4.67, "BEEF-vdW": 4.28, "r²SCAN+rVV10": 4.48, "range": "0.60 eV, 14% of their mean size", "signs": "agree"}, "in_rev-vdW-DF2": {"move_off_the_site_Å": 0.21, "height_over_the_clean_face's_outermost_atoms_Å": -4.07, "nearest_neighbours_Å": {"Ru": [2.53, 2.53, 2.58, 2.77, 2.77, 2.8, 2.8, 2.81, 2.81, 2.89, 2.99, 2.99]}, "bader_charge_e": -0.2, "largest_move_of_a_film_atom_Å": 0.16, "it_and_its_neighbours_Å": "Br 0.00 0.00 -4.07; Ru -1.57 1.23 -5.64; Ru -1.26 -1.54 -5.64; Ru 0.86 0.10 -6.51; Ru -2.01 -1.60 -3.05; Ru -2.31 1.14 -3.05; Ru 0.38 -2.76 -3.85; Ru -0.22 2.79 -3.85; Ru 2.50 -1.13 -4.68; Ru 2.20 1.64 -4.68; Ru 2.31 0.25 -2.36; Ru -0.07 1.39 -1.43; Ru 0.22 -1.37 -1.42"}}], "doubts": ["Some of these results are doubtful; see the notes after them."], "notes_on_the_results": {"doubts": ["The state at 2.3 Å isn't the lowest that was found. A structure with the guest over 2.4 Å from the site lies 3.73 eV lower, in rev-vdW-DF2 on the structures' mesh, and such structures weren't sought for themselves."]}, "run_times": ["rev-vdW-DF2 single points on a crystal at several volumes in VASP (2 atoms): 370 s on 16 vCPUs (AMD EPYC).", "RPBE single points on a crystal at several volumes in VASP (2 atoms): 45 s on 16 vCPUs (AMD EPYC).", "BEEF-vdW single points on a crystal at several volumes in VASP (2 atoms): 384 s on 16 vCPUs (AMD EPYC).", "r²SCAN+rVV10 single points on a crystal at several volumes in VASP (2 atoms): 132 s on 16 vCPUs (AMD EPYC).", "a search with the learned potential PET-MAD, 5 runs (78 atoms): 61 to 157 s each on 16 vCPUs (AMD EPYC, Intel Xeon).", "rev-vdW-DF2 relaxation of a slab in VASP, with the learned potential PET-MAD choosing the steps, 11 runs (78 atoms): 1,240 to 10,265 s each on 16 vCPUs (AMD EPYC, Intel Xeon).", "rev-vdW-DF2 single point on a slab in VASP, with Bader's charges by critic2, 4 runs (78 atoms): 1,188 to 2,513 s each on 16 vCPUs (AMD EPYC, Intel Xeon).", "RPBE, BEEF-vdW and r²SCAN+rVV10 single points on a slab in VASP, 4 runs (78 atoms): 7,879 to 9,962 s each on 16 vCPUs (AMD EPYC).", "rev-vdW-DF2 test for spin in VASP, 4 runs (78 atoms): 2,540 to 3,528 s each on 16 vCPUs (AMD EPYC).", "rev-vdW-DF2 relaxation of a molecule, and its single points in four functionals, in VASP, 2 runs (2 atoms): 132 to 145 s each on 16 vCPUs (AMD EPYC)."]}